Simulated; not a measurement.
{"formula": "SrZn3(CO3)4", "space_group": "R32", "property": "dielectric response", "method": {"name": "r²SCAN perturbation theory, at 0 K", "program": "dft", "known_error": "In our tests against measurements, in r²SCAN, electronic permittivities of main-group and closed-shell compounds were typically 4% too high (65 crystals)."}, "notes": ["The indices and the reflectance, at normal incidence, hold well below the gap and above the vibrations, and the polarisability is by Clausius and Mossotti's relation. A single permittivity is a mean over directions, and the single index and the reflectance follow from the mean electronic permittivity. The principal indices are listed lowest first, and the birefringence is their spread.", "Tensors have x along a and y in the plane of a and b, and a Born tensor is that of the atom at its site's listed position, with a row for each direction of the field. An element's sites are numbered in the structure's order.", "The listed frequencies are harmonic, at Γ and transverse, with each degenerate set given once, and a negative one is imaginary. Stability away from Γ wasn't calculated.", "The remaining notes are on the crystal's structure and ground state.", "The gap in r²SCAN is typically 20 to 30% too narrow, by our tests."], "caution": "Some of these results are doubtful; see the notes after them.", "structure": {"cell": {"a": 9.602, "c": 7.932}, "sites": [["Sr", "3a", 0, 0, 0], ["Zn", "9d", 0.5419, 0, 0], ["C", "3b", 0, 0, 0.5], ["C", "9e", 0.4543, 0, 0.5], ["O", "9e", 0.5895, 0, 0.5], ["O", "9e", 0.8657, 0, 0.5], ["O", "18f", 0.0096, 0.2099, 0.1882]], "relaxed_in": "r²SCAN", "starting_structure": "a calculated one from the Alexandria database"}, "values": {"static_permittivity": null, "electronic_permittivity": 3.01, "ionic_permittivity": null, "refractive_index": 1.74, "principal_refractive_indices": [1.603, 1.799, 1.799], "birefringence": 0.196, "reflectance_below_the_gap": 0.072, "electronic_polarisability_Å3_per_formula_unit": 20.2, "static_permittivity_tensor": null, "electronic_permittivity_tensor": [[3.24, 0, 0], [0, 3.24, 0], [0, 0, 2.57]], "born_charges_e": [{"site": "Sr", "mean": 2.49}, {"site": "Zn", "mean": 2.55, "tensor": [[2.65, 0, 0], [0, 2.61, -0.04], [0, 0.02, 2.4]]}, {"site": "C1", "mean": 2.39, "tensor": [[3.46, 0, 0], [0, 3.46, 0], [0, 0, 0.25]]}, {"site": "C2", "mean": 2.32, "tensor": [[3.29, 0, 0], [0, 3.23, 0.3], [0, 0.43, 0.43]]}, {"site": "O1", "mean": -1.66, "tensor": [[-2.82, 0, 0], [0, -1.23, -0.16], [0, -0.14, -0.93]]}, {"site": "O2", "mean": -1.65, "tensor": [[-2.9, 0, 0], [0, -1.15, -0.26], [0, -0.16, -0.91]]}, {"site": "O3", "mean": -1.59, "tensor": [[-2.63, 0.03, -0.22], [-0.06, -1.19, -0.21], [-0.3, -0.18, -0.95]]}], "infrared_active_frequencies_cm-1": [-46, 71, 107, 111, 127, 138, 168, 169, 173, 185, 198, 251, 281, 282, 303, 307, 317, 337, 352, 688, 706, 716, 731, 839, 853, 862, 1104, 1394, 1408, 1480, 1505], "permittivity_that_each_adds": null, "other_optical_frequencies_cm-1": [122, 214, 384, 707, 1085, 1117, 1427], "highest_polar_longitudinal_frequency_cm-1": 1603}, "ground_state": {"method": "r²SCAN", "program": "dft", "energy_above_hull_meV_per_atom": 29, "magnetic_order": "none"}, "notes_on_the_results": {"notes": ["The static permittivity is too unsure to count as a result. A vibration at Γ is imaginary, at 46i cm⁻¹, so in r²SCAN the crystal would distort, unless zero-point motion or heat holds it. The ions' response holds only at a minimum. Moving the atoms along the vibration at 46i cm⁻¹ would lower the space group to R3. From the electrons and the real vibrations alone, the static permittivity would be 11.2 in the plane of a and b and 8.24 along c, with a mean of 10.2. That leaves out a polar vibration that came out imaginary or at zero, so a real crystal's value may be far higher for a field along that vibration's dipole.", "The lowest optical vibration's kinetic energy is 53% O, 30% Sr and 15% Zn, and the highest one's 73% C and 27% O.", "By site, the lowest vibration's kinetic energy is 35% O1, 30% Sr, 16% O3 and 15% Zn."]}, "run_times": {"this_property": ["r²SCAN DFPT Γ-point phonons, permittivity and Born charges with their ground state (20 atoms, 54 k-points, further k-points of its own for the field's response): 73 s on 16 vCPUs (Intel Xeon)."]}}